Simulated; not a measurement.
{"film": "amorphous In–Ga–Zn oxide (In:Ga:Zn = 1:3:2)", "defect": "one H in an oxygen vacancy", "method": "Plane-wave PAW DFT in VASP 6.6.1, with the potentials In_d, Ga_d_GW, Zn, O and H, at 450 eV, in a periodic amorphous cell of about 72 metal atoms, made self-consistent at the one k-point (¼, ¼, ¼). Each run begins with a rough one in PBEsol, which in a charged cell gives a BRMIX warning, as it starts from neutral atoms. Every run is a single point at a structure that r²SCAN relaxed in our DFT code, in a cell that a learned potential had quenched. A defect's structure is a minimum from a search about one site. It needn't be the lowest there, nor its charge the stable one. The cell has one defect for about 100 O, and a uniform background cancels any charge. Its O are matched to the perfect film's by the least movement, which also names any vacant site, and a distance from the defect is from the nearest of that site and its H. r²SCAN and LAK are meta-GGAs, and HSE06 is a screened hybrid. A quadrupole coupling, as NMR sees it, is C_Q = eQV_zz/h, where V_zz is the largest principal value in size of the electric field gradient at the nucleus, with the atoms at rest and no spin. η is that tensor's asymmetry, from 0 to 1, and near 1 the sign of C_Q means little. Q is 2.85783 for ²H, −25.58 for ¹⁷O, 772 for ¹¹⁵In, 107 for ⁷¹Ga and 122 for ⁶⁷Zn, in mb (Pyykkö, Mol. Phys. 116, 1328, 2018), the last good to 8%. The cores are frozen, so their polarisation is left out. The atoms described are any H, any hydroxyl's O, the nearest metal to any H on metal and, where electrons are trapped, the nearby metal or pair of metals whose spheres gain most s electrons in r²SCAN. Beside an H, those must also match the metals that hold the electrons in our DFT code. If that leaves no O or no metal, the most changed one is added, which is that within 4 Å whose 1s level the defect moves most, up or down. In, Ga and Zn count as bonded to O within 2.65, 2.35 and 2.5 Å, and to H within 2.45, 2.2 and 2.25, and H to O within 1.3.", "film's_making": "The film is modelled by 8 cubic, periodic and stoichiometric cells of 168 atoms, with no surface and no hydrogen of their own. A learned potential cooled each from a melt, at 10 K/ps from 1,900 to 700 K, at no pressure. r²SCAN relaxed the cells to zero pressure, though a cube keeps a shear stress of about 1 GPa, and aged them: it put a vacancy (neutral, and +2) or a proton at each O, or a hydride beside each metal atom, relaxed, undid that and relaxed again, and kept any form that was over 0.04 eV lower with no O–O or metal–metal bond. A wider search can still find lower ones. A sputtered or ALD film isn't made so, and its structure may differ.", "known_errors": "Against PySCF's r²SCAN with all electrons in 11 small molecules, the gradients at In, Ga and Zn were on average 10 to 12% too small with the usual potentials, and 2 to 4% with semicore ones, which free the next s and p shells. With either they were about 4% too small at O, and 3% too large at H. In four cells of amorphous InGaZnO₄, semicore potentials raised In's by 10%, Ga's by 9% and Zn's by 4%. No value here is corrected for that. In five defects' cells with the usual potentials, a cutoff of 600 eV or four k-points moved an element's in r²SCAN by under 1% on average. No larger cell was tried, and no second code has repeated a film.", "lab_check": "Against seven measured couplings of Zn, Ga and O in crystalline oxides and hydroxides, r²SCAN's median miss was 20%, which misses our bar of 15%, LAK's 20% and HSE06's 18%. r²SCAN's were 20 to 26% too small at three Ga, 43% at the one Zn, and up to 17% too large at three O. With semicore potentials, which we tried afterwards, its median miss was 18%. We found none at In or H, or in a film.", "series": "Quadrupole couplings: single H atoms in oxygen vacancies in amorphous In–Ga–Zn oxide (In:Ga:Zn = 1:3:2)", "cell": {"name": "cell 1, site 145", "atoms_with_no_defect": "In12 Ga36 Zn24 O96", "side_Å": 12.82, "film's_density_g/cm³": 5.48}, "charge": "+1", "hydrogen_is": "H on metal", "metals_about_the_vacant_site_in_the_perfect_film": "Ga2Zn", "atoms_within_4_Å_of_the_defect_or_described_below,_by_their_numbers_in_this_cell,_xyz_in_Å": "the vacant site: -0.58 0.57 0.94; H 167: 0.00 0.00 0.00; Ga 39: 0.96 0.04 1.23; O 134: -1.94 1.38 1.01; Zn 52: -1.81 -0.22 -0.25; Ga 43: -1.60 0.94 2.74; O 126: 0.27 0.38 2.94; O 121: -1.15 -2.34 -0.29; O 111: 2.21 1.33 1.04; O 136: -1.79 0.26 -2.13; O 143: 1.88 -1.53 1.44; Ga 19: -1.93 3.12 0.35; O 78: -2.20 -0.77 3.09; O 160: 0.87 -1.86 -2.27; Zn 54: -0.30 -0.63 -3.21; O 79: -0.33 3.58 -0.40; O 89: 3.13 -0.46 -1.00; Ga 13: 0.26 -3.14 -1.08; O 129: -3.43 -1.24 0.37; In 7: 1.59 3.25 0.58; O 86: -1.84 2.16 4.03; O 110: 2.23 2.76 -1.37; In 10: -0.29 -1.39 4.20; Ga 29: 3.55 -1.38 0.59; Ga 41: 3.42 1.38 -1.37; Ga 14: 2.69 -1.63 -2.41", "about_this_form": ["A wider search in r²SCAN has since found a lower form at this site and charge."], "nuclei": [{"nucleus": "²H of atom 167", "is": "an H on metal", "neighbours_(and_how_many_O_each_metal_has)": "Ga at 1.56 Å (3 O), Zn at 1.84 Å (4 O); nearest O at 2.58 and 2.62 Å", "C_Q_MHz": {"r²SCAN": 0.089, "LAK": 0.093, "HSE06": 0.091}, "η": {"r²SCAN": 0.16, "LAK": 0.16, "HSE06": 0.17}}, {"nucleus": "¹⁷O of atom 126", "is": "the most changed O within 4 Å", "neighbours_(and_how_many_O_each_metal_has)": "Ga at 1.88 Å (3 O), Ga at 1.96 Å (4 O), In at 2.24 Å (6 O), In at 2.43 Å (6 O)", "from_the_defect_Å": 2.19, "in_the_perfect_film": "Ga at 1.84 Å (4 O), In at 2.16 Å (5 O), In at 2.19 Å (5 O)", "moved_from_there_Å": 0.64, "in_the_perfect_film_in_r²SCAN": {"C_Q_MHz": 3.74, "η": 0.54}, "C_Q_MHz": {"r²SCAN": 2.08, "LAK": 1.93, "HSE06": 2.2}, "η": {"r²SCAN": 0.23, "LAK": 0.27, "HSE06": 0.22}}, {"nucleus": "⁷¹Ga of atom 39", "is": "the nearest metal to an H on metal", "neighbours": "O at 1.81, 1.83 and 1.88 Å; H at 1.56 Å; nearest metal Ga at 3.02 Å", "from_the_defect_Å": 1.56, "in_the_perfect_film": "O at 1.80, 1.82, 1.83 and 1.84 Å; nearest metal Ga at 3.04 Å", "moved_from_there_Å": 0.44, "in_the_perfect_film_in_r²SCAN": {"C_Q_MHz": 8.7, "η": 0.82}, "C_Q_MHz": {"r²SCAN": -15.2, "LAK": -15.0, "HSE06": -15.5}, "η": {"r²SCAN": 0.69, "LAK": 0.71, "HSE06": 0.7}}], "other_atoms_within_4_Å": {"columns": "the atom (and its neighbours), its distance from the defect in Å, C_Q in MHz in the perfect film in r²SCAN, the same here in r²SCAN, LAK and HSE06, and η here in r²SCAN", "rows": ["O 134 (Ga2Zn, was Ga3) 1.59 5.15 5.06 4.68 5.24 0.47", "Zn 52 (4 O and 1 H, was 4 O) 1.84 23.3 15.5 15.8 15.7 0.58", "Ga 43 (4 O) 2.11 23.0 24.2 24.4 25.3 0.62", "O 121 (Ga2Zn) 2.63 4.77 4.65 4.29 4.87 0.67", "O 111 (InGaZn) 2.78 3.48 4.61 4.34 4.77 0.48", "O 136 (InZn3) 2.80 2.19 1.76 1.63 1.83 0.45", "O 143 (Ga3) 2.82 5.32 5.57 5.19 5.79 0.18", "Ga 19 (4 O) 2.95 26.4 10.8 10.6 11.0 0.57", "O 78 (InGa2) 3.01 5.79 5.04 4.73 5.27 0.75", "O 160 (Ga2Zn) 3.06 5.88 5.86 5.41 6.05 0.19", "Zn 54 (4 O) 3.28 22.9 22.9 23.4 23.2 0.56", "O 79 (InGa2) 3.30 5.06 4.57 4.34 4.73 0.54", "O 89 (Ga3) 3.31 6.46 6.21 5.83 6.38 0.64", "Ga 13 (4 O) 3.32 16.4 16.9 16.9 17.7 0.52", "O 129 (Ga3Zn) 3.43 -1.08 -1.54 -1.52 -1.55 0.51", "In 7 (6 O) 3.47 337 306 303 321 0.74", "O 86 (GaZn2) 3.70 4.57 4.42 4.01 4.61 0.62", "O 110 (InGaZn) 3.80 3.40 4.35 4.00 4.54 0.73", "In 10 (6 O, was 5 O) 3.81 218 174 173 181 0.83", "Ga 29 (4 O) 3.86 11.5 10.9 11.0 11.6 0.47", "Ga 41 (4 O) 3.93 -15.8 -17.3 -17.3 -17.8 0.27", "Ga 14 (4 O) 3.97 -14.6 -14.7 -14.7 -15.4 0.97"]}, "run_times": ["r²SCAN ground state, with core levels and field gradients, in VASP, 2 runs (168 atoms): 625 to 764 s each on 16 vCPUs (AMD EPYC).", "LAK ground state, with core levels and field gradients, in VASP (168 atoms): 805 s on 16 vCPUs (AMD EPYC).", "HSE06 ground state, with core levels and field gradients, in VASP (168 atoms): 3,429 s on 16 vCPUs (AMD EPYC)."]}